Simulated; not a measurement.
{"formula": "Ca2MgIr3", "space_group": "P6_3/mmc", "property": "magnetic ordering temperature, exchange couplings and magnons", "method": {"name": "r²SCAN linear response, with a classical Monte Carlo", "program": "The DFT code and UppASD 6.0.2"}, "notes": ["The spins are turned slightly, with all the electrons free to relax, and the energy is mapped on E = −Σ J e·e over pairs of unit vectors, so a positive J favours parallel spins.", "The Curie–Weiss temperature is much rougher than an ordering temperature, and can have the wrong sign where couplings compete.", "A coupling's neighbours are the number of such pairs that an atom of its first site has, on average.", "The values leave out spin–orbit coupling."], "caution": "Some of these results are doubtful; see the notes after them.", "structure": {"cell": {"a": 5.468, "c": 8.57}, "sites": [["Ca", "4f", "1/3", "2/3", 0.0717], ["Mg", "2a", 0, 0, 0], ["Ir", "6h", 0.8277, 0.6554, 0.25]], "relaxed_in": "r²SCAN", "starting_structure": "a calculated one from the Open Quantum Materials Database"}, "values": {"curie_temperature_K": 37, "mean_field_temperature_K": 54, "curie_weiss_temperature_K": 54, "model_keeps_the_order": true, "magnon_bandwidth_meV": 267, "mean_spins_with_what_they_induce_μB": {"Ir": 0.17}, "chief_couplings": [{"pair": "Ir–Ir", "distance_Å": 2.64, "neighbours": 2, "J_meV": 3.56}, {"pair": "Ir–Ir", "distance_Å": 2.83, "neighbours": 2, "J_meV": 2.07}, {"pair": "Ir–Ir", "distance_Å": 4.59, "neighbours": 4, "J_meV": 0.15}, {"pair": "Ir–Ir", "distance_Å": 4.74, "neighbours": 4, "J_meV": -0.86}, {"pair": "Ir–Ir", "distance_Å": 5.29, "neighbours": 4, "J_meV": 0.25}, {"pair": "Ir–Ir", "distance_Å": 5.47, "neighbours": 4, "J_meV": 0.88}, {"pair": "Ir–Ir", "distance_Å": 5.47, "neighbours": 2, "J_meV": 0.07}, {"pair": "Ir–Ir", "distance_Å": 8.29, "neighbours": 2, "J_meV": 0.44}]}, "ground_state": {"method": "r²SCAN", "program": "dft", "energy_above_hull_meV_per_atom": 29, "magnetic_order": "ferromagnetic", "kind_of_order_is_decided_in_this_method": false}, "notes_on_the_results": {"notes": ["No d or f shell in it has a moment of over 0.25 μB, so the model takes the atoms with the largest moments for its spins. Such moments needn't act as rigid spins, so its temperatures may be far off.", "In this calculation it is a metal.", "All of one atom's couplings add up to: Ir +13.9 meV. The model fades them out between 12 and 24 Å, and each sum is of the faded ones, though the chief couplings are given whole.", "In the model this order is stable against every small turn, so no spiral, canting or other order lies lower.", "Moments this small change their size as they turn, which the model leaves out, so the temperatures may be wrong by a factor of two or more. Couplings that oppose this order cancel 35% of those that favour it. The Monte Carlo's figure is sensitive to errors in that share.", "The magnons are from linear spin-wave theory without anisotropy, and the stiffness D of ħω = Dq² is 634 meV Å², the geometric mean of three principal values that run from 330 to 870. That is an exchange stiffness A of 1.2 pJ/m. But the long waves depend too much on distant couplings for that to be given as a value. The higher magnons would be broadened by the electrons' spin flips. The model holds these small moments at a fixed size, so its magnons may be far off.", "The response is on a k-mesh of 486 points, with a smearing of 0.1 eV.", "A metal's distant couplings converge slowly. In our test on 142 metals of up to 16 atoms, by the force theorem, a k-mesh 1.5 times as fine, with the couplings faded out by 36 Å, changed the mean-field temperature by a median 1%. It changed those stiffnesses and magnon speeds that we would give as values by a median 3%, and one in ten by over 14%, and it reversed the order's stability against small turns in 9 of the metals.", "The remaining notes are on the crystal's structure and ground state.", "The magnetic order is undecided, since the lowest states are too close to rank with confidence. DFT often gives a metal weak moments that the real one lacks, so this one's may not be real.", "The moments vanish in a run with spin–orbit coupling, so the magnetic order that is given may exist only without it."]}, "run_times": {"this_property": ["r²SCAN single point (12 atoms, 100 k-points, spin-polarised, light settings): 9 s on 4 vCPUs (AMD EPYC).", "r²SCAN single point with exchange couplings (12 atoms, 486 k-points, spin-polarised): 10 min on 16 vCPUs (Intel Xeon).", "UppASD, classical Heisenberg Monte Carlo temperature scan with the model's ground state and spin waves (6 spins and 4,746 couplings per cell, supercells of some thousands of spins): 5.8 min on 4 vCPUs (AMD EPYC).", "Together these used 3.1 vCPU-hours."]}}